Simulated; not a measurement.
{"material": "amorphous Si₅₀Y₂₉La₂₁ oxide", "nominal_atomic_percent": {"La": 7.64, "O": 63.64, "Si": 18.18, "Y": 10.55}, "how_its_cells_were_made": "The learned potential PET-MAD-S 1.6 cooled 6 melts of about 99 atoms (starting temperature 3900 to 4300 K) at 86 to 95 K/ps, with its pressure corrected to DFT's, to 45% of their starting temperature, and then to 300 K in a few ps. VASP, in r²SCAN+rVV10 without spin, then relaxed each glass's atoms and volume at 0 K. Springs kept the hot anions from pairing. So fast a quench leaves more disorder than a real glass has, and the composition may really crystallise or unmix.", "cell": "Number 1 of 6. One cell's values scatter about the glass's.", "atoms_in_the_cell": {"La": 8, "O": 63, "Si": 18, "Y": 10}, "structure": {"method": "A learned potential's quench, last relaxed in r²SCAN+rVV10 by our DFT code.", "cubic_cell_side_angstrom": 11.115, "positions_angstrom": {"La": [[9.82, 8.43, 8.11], [0.89, 0.38, 7.34], [5.8, 7.85, 2.21], [2.29, 3.78, 2.69], [5.71, 7.85, 9.04], [8.28, 6.02, 5.12], [5.25, 0.94, 2.21], [0.68, 0.13, 3.16]], "O": [[6.45, 5.3, 2.34], [1.3, 8.02, 5.29], [1.52, 2.84, 0.66], [7.66, 10.72, 7.58], [2.96, 10.52, 7.63], [2.78, 1.45, 3.04], [2.82, 4.54, 7.98], [10.36, 6.95, 10.32], [5.49, 9.69, 6.84], [8.26, 6.08, 0.41], [9.75, 1.75, 2.65], [3.36, 7.63, 1.29], [10.83, 10.19, 5.41], [5.99, 1.83, 10.89], [2.12, 0.23, 5.21], [8.75, 3.67, 4.23], [4.94, 9.92, 1.66], [10.7, 8.37, 3.4], [5.99, 3.64, 4.52], [1.92, 6.77, 10.31], [5.51, 0.01, 9.03], [6.17, 5.36, 9.05], [1.05, 9.2, 8.61], [0.43, 4.66, 9.85], [8.05, 7.99, 3.24], [6.18, 6.83, 4.65], [7.39, 0.99, 3.63], [0.91, 2.73, 6.73], [0.2, 2.85, 4.22], [4.57, 0.23, 4.47], [9.17, 1.78, 7.19], [7.89, 6.59, 7.46], [3.7, 5.07, 0.15], [2.0, 9.58, 2.6], [9.43, 8.45, 1.03], [3.28, 7.99, 7.48], [0.88, 0.28, 0.66], [3.45, 2.63, 5.32], [8.77, 4.55, 9.0], [1.1, 1.84, 9.4], [3.57, 9.02, 9.81], [10.02, 10.79, 8.54], [1.66, 5.86, 1.69], [7.85, 0.74, 1.06], [9.79, 7.76, 5.82], [8.13, 8.23, 9.82], [4.32, 5.71, 6.21], [3.74, 0.75, 10.99], [8.1, 1.34, 9.53], [5.77, 7.15, 0.03], [4.2, 5.37, 3.59], [5.9, 1.4, 6.77], [7.83, 3.36, 0.37], [9.28, 10.39, 2.73], [10.35, 4.54, 6.25], [3.8, 7.72, 4.41], [4.75, 3.31, 2.13], [1.55, 4.9, 4.97], [10.2, 2.28, 10.87], [4.33, 2.44, 8.98], [10.45, 4.33, 2.27], [7.11, 4.14, 6.89], [0.42, 6.6, 8.06]], "Si": [[4.67, 6.4, 4.83], [9.28, 8.74, 2.6], [2.75, 6.32, 0.55], [8.76, 0.61, 8.24], [7.52, 5.14, 8.13], [0.55, 6.26, 9.61], [4.83, 1.21, 9.9], [0.52, 3.8, 5.58], [8.51, 0.69, 2.54], [3.28, 1.22, 4.6], [9.97, 3.25, 3.31], [8.91, 7.43, 10.98], [7.63, 1.85, 10.97], [2.66, 9.14, 8.47], [0.61, 1.69, 11.0], [5.48, 4.33, 3.17], [10.92, 8.63, 5.08], [6.04, 11.06, 7.47]], "Y": [[10.44, 3.39, 8.21], [6.15, 4.97, 0.16], [2.61, 3.55, 9.84], [2.17, 6.22, 6.75], [2.96, 9.93, 0.61], [1.92, 7.56, 3.14], [7.49, 2.35, 5.53], [3.67, 9.61, 5.7], [9.76, 4.4, 0.22], [4.6, 3.57, 6.93]]}}, "density": {"method": "The volume that VASP's r²SCAN+rVV10 gave after the learned potential's quench.", "known_error": "It was 4% from the measured density (root mean square) in 45 oxide glasses and dense films.", "g_per_cm3": 4.25}, "thermal_conductivity": {"method": "Calculated by the harmonic theory of Allen and Feldman, in r²SCAN+rVV10 without spin, by our plane-wave PAW DFT code. That relaxed the cell's atoms again at its volume, to 0.003 eV/Å, and found its force constants by perturbation theory, at 500 eV and Γ. They were interpolated to 4×4×4 wavevectors, with the long-ranged forces of the Born charges. A mode's diffusivity sums its couplings to the others by the heat flux, and we gave that sum's delta function a Gaussian's standard deviation of 1.2 meV, which is four spacings of the lower half of the modes. The modes have Bose–Einstein statistics, and the structure is frozen at every temperature. Anharmonicity, the long free paths of sound waves, any electrons' heat and a film's interfaces are left out.", "known_error": "It usually reads low, and it failed its check on films. For about 55 bulk oxide glasses at room temperature, it gave a median 0.8 of the measured value, and 0.65 to 1.1 for eight in ten. About a quarter of those were measured as diffusivities, which we multiplied by our own heat capacities. For 19 oxide and nitride films the median was 0.8 too, but that range was 0.5 to 1.6, and it predicted the changes between one laboratory's films no better than assuming none. In–Zn and In–Ga–Zn oxides read 0.45 to 0.75, and no oxide of Hf or Zr could be checked. Other temperatures are nearly unchecked, and the cold values can be much lower still, as Si₃N₄'s was at 100 K.", "at_300_k_w_per_m_k": 0.682, "along_x_y_and_z_at_300_k_w_per_m_k": [0.685, 0.627, 0.734], "by_temperature_w_per_m_k": {"100 K": 0.387, "150 K": 0.507, "200 K": 0.586, "250 K": 0.642, "300 K": 0.682, "400 K": 0.735, "500 K": 0.767, "600 K": 0.787}}, "dielectric_response": {"method": "Perturbation theory in r²SCAN+rVV10 by our DFT code, on a shifted 2×2×2 mesh, with the ions' part from the harmonic modes at Γ. One soft mode can dominate that part in a cell.", "known_error": "These weren't themselves checked against measurements. In 356 oxide cells both constants were a median 2% above those of a method in VASP, whose static constant erred by about 25% against measured oxides. That one was 1.6 to 1.8 times too high for five of nine films with much La or Zr, and only 0.4 to 0.6 of the four highest measured constants, those of Nb₂O₅, SrTa₂O₆, LaLuO₃ and a bismuth borate.", "electronic_dielectric_constant": 3.15, "static_dielectric_constant": 12.0, "mean_born_charges_e": {"La": 4.06, "O": -2.01, "Si": 3.18, "Y": 3.67}}, "run_times": ["r²SCAN+rVV10 relaxation, perturbation theory with a field and Allen–Feldman sums in our DFT code (99 atoms): 511 s on 16 vCPUs (AMD EPYC)."]}